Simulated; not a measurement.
{"formula": "YCo9Si2", "space_group": "I4_1/amd", "property": "vacancy", "of": {"defect": "Co vacancy", "site": ["Co", "32i", 0.1217, 0.0419, 0.1905], "charge": 0}, "method": {"name": "r²SCAN supercell, relaxed in a fixed cell", "program": "dft", "known_error": "In 25 pure metals the vacancy's energy was 0.3 eV from the measured one on average and up to 1.1 eV off; no alloy or metallic compound was checked, and of magnetic compounds only two oxides, whose O vacancies were 0.3 and 0.9 eV too high."}, "notes": ["It is in a ferromagnetic supercell of 72 atoms that repeats every 9.5 Å.", "An element's sites are numbered in the order in which the structure lists them.", "The remaining notes are on the crystal's structure and ground state.", "r²SCAN puts the magnetic metals Cr, Fe and Co too low in energy beside many of their compounds, so one that has been made can seem unstable, most of all where that element is among its competing phases.", "r²SCAN can give a metal moments that are too large, or that the real one lacks, and can choose the wrong order."], "caution": "Some of these results are doubtful; see the notes after them.", "values": {"formation_energy_with_its_atom_put_in_its_element_eV": 1.39, "the_same_with_no_atom_moved_eV": 1.55, "element_as": "ferromagnetic fcc Co (space group Fm-3m, lower in r²SCAN than its usual form)", "change_of_net_moment_muB": -0.5}, "structure": {"origin_choice": 2, "cell": {"a": 9.53, "c": 6.457}, "sites": [["Y", "4a", 0, 0.75, 0.125], ["Co", "4b", 0, 0.25, 0.375], ["Co", "32i", 0.1217, 0.0419, 0.1905], ["Si", "8d", 0, 0, 0.5]], "relaxed_in": "r²SCAN", "starting_structure": "a calculated one from the Materials Project"}, "ground_state": {"method": "r²SCAN", "program": "dft", "energy_above_hull_meV_per_atom": 96, "magnetic_order": "ferromagnetic"}, "notes_on_the_results": {"notes": ["Of the sites that DFT relaxed, the cheapest is Co2.", "Relaxing moves the nearest atoms: 8 Co by between 0.12 Å inwards and 0.04 Å outwards; 2 Si by 0.05 Å inwards.", "A learned potential (PET-OMat) gave DFT its first guesses, and found no other low minimum by pushing the atoms around this vacancy. Also relaxed: Co1, 0.23 eV higher (its largest move is Y's 0.03 Å). That comparison is only on the relaxation's coarser k-points.", "The crystal lies above a mixture that has elemental Co, so Co's chemical potential in it may be above the element's, which would raise the energy by as much."]}, "run_times": {"this_property": ["The learned potential PET-OMat, relaxations of a supercell with a vacancy (71 atoms, 2 defect positions): 31 s on 16 vCPUs (Intel Xeon).", "r²SCAN relaxation in a fixed cell, 3 runs (16 k-points, spin-polarised): from 92 s (71 atoms, 5 steps) to 8.0 min (71 atoms, 6 steps) on 16 vCPUs (Intel Xeon), summing to 13 min.", "r²SCAN single point, 3 runs (spin-polarised): from 1.8 min (71 atoms, 16 k-points) to 3.6 min (24 atoms, 600 k-points) on 16 vCPUs, summing to 8.8 min.", "r²SCAN single point (24 atoms, 48 k-points, spin-polarised): 58 s on 4 vCPUs (Intel Xeon).", "r²SCAN single point (71 atoms, 200 k-points, spin-polarised): 21 min on 32 vCPUs (Intel Xeon).", "Together these used 17 vCPU-hours.", "Its runs, timed or not, include those on the perfect crystal, but not any shared ones behind its element's energy."]}}